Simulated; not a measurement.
{"formula": "CuTe", "space_group": "P4/nmm", "property": "one free layer's structure and bands, and the energy to peel it off the crystal", "method": {"name": "r²SCAN+rVV10", "program": "dft", "known_error": "In our tests its exfoliation energies lay within the wide scatter of measurements for three crystals and 35% under the one measurement for a fourth, and of gapless layers only graphene has been compared, whose work function it put 0.3 eV too low."}, "notes": ["Energies are for each Å² that the layer has in the crystal.", "The layer's values leave out spin–orbit coupling.", "The shortest contact between the crystal's layers is Te–Te.", "The layer was relaxed with about 14 Å of vacuum between its images, keeping its symmetry, and wasn't tested for distortions or unstable vibrations. Its cell is converged to about 0.3% by its stress, with any steps made between relaxations in fixed cells.", "The space group and the ground state are the bulk crystal's, as are the sizes of the errors in the later notes, though their warnings about the method hold for the layer too."], "structure": {"free_layer": {"layer_group_in_its_standard_setting": "p4/nmm", "cell": {"a": 3.677, "b": 3.677, "gamma": 90.0}, "columns": ["element", "x", "y", "height_Å"], "atoms": [["Cu", 0.0, 0.5, 0.0], ["Cu", 0.5, 0.0, 0.0], ["Te", 0.5, 0.5, -1.833], ["Te", 0.0, 0.0, 1.833]], "relaxed_in": "r²SCAN+rVV10"}, "bulk_crystal": {"origin_choice": 2, "cell": {"a": 3.812, "c": 6.241}, "sites": [["Cu", "2a", 0.75, 0.25, 0], ["Te", "2c", 0.25, 0.25, 0.2793]], "relaxed_in": "r²SCAN+rVV10", "starting_structure": "a calculated one from the Alexandria database"}}, "values": {"exfoliation_energy_meV_per_Å2": 21.8, "exfoliation_energy_meV_per_atom": 79, "layer_band_gap_eV": 0.0, "layer_states_at_fermi_level_per_eV_per_atom": 0.4, "layer_work_function_eV": 5.02, "layer_magnetic_order": "none", "layer_thickness_between_outermost_nuclei_Å": 3.67, "layer_strain_when_freed_percent": -3.5, "layer_spacing_in_the_crystal_Å": 6.24, "shortest_contact_between_layers_Å": 3.85}, "ground_state": {"method": "r²SCAN+rVV10", "program": "dft", "energy_above_hull_meV_per_atom": 0, "magnetic_order": "none"}, "run_times": {"this_property": ["r²SCAN+rVV10 single point, 5 runs (4 atoms): from 14 s (225 k-points, cell with vacuum) to 34 s (225 k-points, spin-polarised, cell with vacuum) on 4 vCPUs (Intel Xeon), summing to 1.9 min.", "r²SCAN+rVV10 single point (4 atoms, 2,475 k-points): 19 s on 16 vCPUs (Intel Xeon).", "r²SCAN+rVV10 relaxation in a fixed cell, 5 runs (4 atoms, 225 k-points, cell with vacuum): from 16 s to 27 s (both of those: 4 steps) on 4 vCPUs (Intel Xeon), summing to 1.9 min.", "r²SCAN+rVV10 single point with band energies (4 atoms, 225 k-points, bands at 124 k-points, cell with vacuum): 26 s on 4 vCPUs (Intel Xeon).", "Together these used 22 vCPU-minutes."]}}